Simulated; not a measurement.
{"formula": "GeSiO4", "space_group": "P3_121", "property": "Seebeck coefficient against doping and temperature", "of": {"carriers": "holes"}, "method": {"name": "Boltzmann equation at a constant relaxation time, on r²SCAN's bands with spin–orbit coupling", "program": "The DFT code and BoltzTraP2 26.3.1", "known_error": "In our only tests with gaps over 1 eV in r²SCAN, on three oxides and TiCoSb, whose gaps reach 2.2 eV, it fell short of all 14 measured coefficients, typically by a third. Our checks add no k-points between the lines that a note describes, so a value can occasionally be off by several times what they show, above all where many bands cross near an edge, as in a supercell."}, "notes": ["Each mass is that of one parabolic band with as many holes and the same conductivity or Seebeck coefficient.", "The values without an axis are for grains of all orientations side by side.", "While one sign of carrier conducts, the coefficient depends on how the relaxation time changes with energy, and not on its length. The second set of values has scattering in proportion to the density of states, which in doped crystals missed measurements by more, nearly always falling short, and sometimes had the wrong sign.", "Doping only moves the Fermi level in the static crystal's bands, which is crude at 10²¹ per cm³. Phonon drag and polarons are left out, and whether the crystal can be so doped or so heated isn't calculated.", "The remaining notes are on the crystal's structure and ground state.", "The gap in r²SCAN is typically 20 to 30% too narrow, by our tests."], "caution": "Some of these results are doubtful; see the notes after them.", "values": {"net_doping_per_cm3": [1e+18, 1e+19, 1e+20, 1e+21], "seebeck_coefficient_microvolt_per_K": {"300 K": [799, 601, 403, 205], "600 K": [853, 654, 456, 257], "900 K": [885, 686, 488, 289]}, "seebeck_coefficient_with_scattering_by_density_of_states_microvolt_per_K": {"300 K": [759, 561, 364, 176], "600 K": [846, 648, 450, 254], "900 K": [894, 696, 498, 301]}, "seebeck_coefficient_by_axis_microvolt_per_K": {"a": {"300 K": [830, 631, 433, 239], "600 K": [878, 680, 481, 282], "900 K": [897, 698, 500, 300]}, "c": {"300 K": [784, 586, 387, 187], "600 K": [833, 635, 436, 237], "900 K": [874, 675, 477, 279]}}, "conductivity_over_relaxation_time_1e18_per_ohm_m_s": {"300 K": [0.0033, 0.033, 0.33, 3.0], "600 K": [0.0021, 0.021, 0.21, 2.0], "900 K": [0.0016, 0.016, 0.16, 1.5]}, "conductivity_over_relaxation_time_by_axis_1e18_per_ohm_m_s": {"a": {"300 K": [0.0017, 0.017, 0.16, 1.6], "600 K": [0.0013, 0.013, 0.13, 1.3], "900 K": [0.0011, 0.011, 0.11, 1.1]}, "c": {"300 K": [0.0065, 0.065, 0.65, 5.9], "600 K": [0.0036, 0.035, 0.35, 3.3], "900 K": [0.0025, 0.025, 0.25, 2.4]}}, "fermi_level_below_the_valence_band_top_eV": {"300 K": [-0.19, -0.13, -0.07, 0.0], "600 K": [-0.43, -0.31, -0.19, -0.07], "900 K": [-0.68, -0.5, -0.32, -0.14]}, "conductivity_mass_in_electron_masses": {"300 K": [8.6, 8.6, 8.7, 9.4], "600 K": [14, 14, 14, 14], "900 K": [18, 18, 18, 18]}, "seebeck_mass_in_electron_masses": {"300 K": [11, 11, 11, 10], "600 K": [8.1, 8.1, 8.0, 7.8], "900 K": [6.9, 6.9, 6.9, 6.7]}, "highest_power_factor_over_relaxation_time_1e10_W_per_m_K2_s": {"300 K": 13, "600 K": 13, "900 K": 13}, "doping_at_that_power_factor_per_cm3": {"300 K": 1e+21, "600 K": 1e+21, "900 K": 1e+21}, "seebeck_coefficient_at_that_power_factor_microvolt_per_K": {"300 K": 205, "600 K": 257, "900 K": 289}, "gap_of_these_bands_eV": 5.27}, "structure": {"cell": {"a": 4.95, "c": 11.063}, "sites": [["Ge", "3a", 0.4577, 0, "1/3"], ["Si", "3b", 0.4588, 0, "5/6"], ["O", "6c", 0.1063, 0.7015, 0.2791], ["O", "6c", 0.1254, 0.7195, 0.7867]], "relaxed_in": "r²SCAN", "starting_structure": "an ordered model of a disordered alloy, made by putting other elements into a structure from the Materials Project or the Crystallography Open Database and relaxing it with the learned potential PET-OMat"}, "ground_state": {"method": "r²SCAN", "program": "dft", "energy_above_hull_meV_per_atom": 41, "magnetic_order": "none"}, "notes_on_the_results": {"notes": ["The holes are so heavy that they may hop rather than move in bands, which the calculation assumes.", "The bands have a gap of 5.27 eV, against a gap of 5.27 eV without spin–orbit coupling.", "Within 0.3 eV of their top, the valence bands have maxima at K (2 valleys), at M (3 valleys, 0.06 eV lower), at A (one valley, 0.14 eV lower), at A (one valley, 0.16 eV lower) and further off at other points. Valleys with a barrier of under 15 meV between them count as one. Where two bands cross, the interpolation can make the crossing look like a valley.", "The sums count the calculated bands' states within 1.2 eV of the band edges, with BoltzTraP2's limit on the Fermi function's argument (fd._FD_XMAX) set to 60. For the second set, our script finds the mean squared velocity at each energy in bins of 0.005 meV, on up to eight randomly shifted k-meshes.", "BoltzTraP2 interpolated the bands from 217 k-points that symmetry leaves distinct, and misses further points near the edges by about 1 meV. The crystal's lattice planes lie up to 11.1 Å apart, so each k-point near a band edge was put on a line of 12 across the zone, at right angles to those planes. As a check, the sums were repeated with lines of half as many, and with a Fourier series that is smoother from one line to the next, each time with other random shifts. That changes the given tables of Seebeck coefficients and conductivities by 3% or less, with a coefficient's size taken as at least 86 μV/K and at most 500.", "The highest power factor is sought among the dopings of 10¹⁷ to 10²¹ per cm³ that give the coefficient the carriers' own sign, and leave the Fermi level within 0.5 eV of the gap. At 300, 600 and 900 K it is still rising at one of those limits."]}, "run_times": {"this_property": ["r²SCAN+SOC single point with band energies, 4 runs (18 atoms, 50 k-points): from 9 s (bands at 12 k-points) to 2.4 min (bands at 155 k-points) on 16 vCPUs, summing to 3.4 min.", "BoltzTraP2, band interpolation and Boltzmann transport, 3 runs (18 atoms, 30 bands): from 42 s to 62 s (both of those: 217 irreducible k-points) on 4 vCPUs (AMD EPYC), summing to 2.6 min.", "BoltzTraP2, band interpolation and search for valleys (18 atoms, 30 bands, 68 irreducible k-points): 4 s on 4 vCPUs (AMD EPYC).", "Together these used 65 vCPU-minutes."]}}